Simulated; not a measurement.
{"formula": "Ir4Zn2SnGe", "space_group": "P4/mmm", "property": "relaxed structure and formation energy", "method": {"name": "r²SCAN", "program": "our DFT code", "known_error": "On alloys and other crystals with few anions or none in our tests, it missed measured formation enthalpies by 0.05 eV per atom and volumes by 1.5% on average. Its competing phases and elements may have used any of our builds. Put on one zero, their energies agreed within 0.13 meV per atom in nine of ten, but about one magnetic run in fifty ended in another state."}, "notes": ["The values with spin–orbit coupling rest on a further run, with no atom moved. All the others leave it out. In our tests on six compounds, our DFT code and VASP differed by 0.01 eV per atom on average in the coupling's effect on the formation energy.", "The hull is built from a list of measured and predicted phases of these elements, in the same method. Most of those were relaxed by a learned potential and then loosely by DFT, which in a few left the potential's cell as it was.", "In our tests the cohesive energies of 22 transition metals missed by 0.4 eV per atom on average, and a compound carries its elements' errors in proportion.", "The states at the Fermi level are averaged over about 0.1 eV.", "A label such as Zn1 counts that element's sites, in the structure's order.", "Our list of phases has no other structure of this formula, so none was compared.", "r²SCAN puts grey tin, the reference for Sn, about 0.1 eV per atom too far below white tin, the metal (against the real difference in Mehl et al., arXiv:2010.07168). So a metal's formation energy can be about 0.1 eV too high for each Sn atom, as our fit to measured intermetallics also finds, with a wide scatter. That changes its energy above the hull only where elemental Sn is a competing phase."], "values": {"formation_energy_eV_per_atom": -0.197, "energy_above_hull_meV_per_atom": 82, "cohesive_energy_eV_per_atom": 5.02, "band_gap_eV": 0.0, "states_at_fermi_level_per_eV_per_atom": 0.31, "unenhanced_sommerfeld_coefficient_mJ_per_K2_per_mol_of_atoms": 0.74, "density_g_per_cm3": 15.6, "volume_Å3_per_atom": 14.52, "magnetic_order": "none", "formation_energy_with_spin_orbit_eV_per_atom": -0.168, "band_gap_with_spin_orbit_eV": 0.0, "states_at_fermi_level_with_spin_orbit_per_eV_per_atom": 0.31, "dimensions_of_bonding": 3, "is_polar": false, "nearest_neighbours_Å": {"Ir–Ge": 2.6, "Ir–Zn": 2.6, "Ir–Sn": 2.75}, "neighbours": {"Ir": "4 Zn (2 at 2.60 and 2 at 2.75 Å), 2 Ge at 2.60 Å, 2 Sn at 2.75 Å and 5 Ir (4 at 2.94 and 1 at 3.12 Å)", "Zn1": "8 Ir at 2.60 Å and 4 Ge at 2.94 Å", "Zn2": "8 Ir at 2.75 Å and 4 Sn at 2.94 Å", "Sn": "8 Ir at 2.75 Å and 4 Zn at 2.94 Å", "Ge": "8 Ir at 2.60 Å and 4 Zn at 2.94 Å"}, "lowest_mixture_of_other_formulas": [{"formula": "IrZn", "space_group": "C2/m", "share_of_atoms": 0.5, "formation_energy_eV_per_atom": -0.24, "structure_is_from": "OQMD"}, {"formula": "Ir2SnGe", "space_group": "P2_1/c", "share_of_atoms": 0.5, "formation_energy_eV_per_atom": -0.318, "structure_is_by_analogy": true}], "energy_above_that_mixture_meV_per_atom": 82}, "structure": {"cell": {"a": 4.161, "c": 6.707}, "sites": [["Ir", "4i", 0, 0.5, 0.2324], ["Zn", "1a", 0, 0, 0], ["Zn", "1d", 0.5, 0.5, 0.5], ["Sn", "1b", 0, 0, 0.5], ["Ge", "1c", 0.5, 0.5, 0]], "relaxed_in": "r²SCAN", "before_relaxation": {"source": "a calculated one from the Open Quantum Materials Database", "space_group": "P4/mmm", "cell": {"a": 4.209, "c": 6.745}, "sites": [["Ir", "4i", 0, 0.5, 0.2333], ["Zn", "1a", 0, 0, 0], ["Zn", "1d", 0.5, 0.5, 0.5], ["Sn", "1b", 0, 0, 0.5], ["Ge", "1c", 0.5, 0.5, 0]]}}, "notes_on_the_results": {"notes": ["DFT reaches this structure both by itself and after a learned potential has taken the relaxation's first steps. No distortion of lower symmetry was looked for, except any that an order of spins or orbitals brings, so the crystal may be unstable against one.", "The formation energy is relative to fcc Ir, hcp Zn, grey Sn and diamond Ge.", "No lower state came from starting with parallel spins."]}, "run_times": {"relaxation_and_ground_state": ["The learned potential PET-MAD, first guess at the structure, which DFT may not use (8 atoms): 16 s on 4 vCPUs (AMD EPYC).", "Our DFT code, r²SCAN single point, 6 runs (8 atoms): from 7 s (72 k-points, spin-polarised) to 17 s (720 k-points) on 4 vCPUs (AMD EPYC), summing to 64 s.", "Our DFT code, r²SCAN relaxation, 3 runs (8 atoms): from 12 s (128 k-points, 5 steps) to 22 s (360 k-points, 8 steps) on 4 vCPUs (AMD EPYC), summing to 49 s.", "Our DFT code, r²SCAN single point with band energies (8 atoms, 384 k-points, bands at 186 k-points): 17 s on 4 vCPUs (AMD EPYC).", "Our DFT code, r²SCAN single point with density of states (8 atoms, 245 k-points, 1,960-point k-mesh for the density of states): 16 s on 4 vCPUs (AMD EPYC).", "Our DFT code, r²SCAN+SOC single point with density of states (8 atoms, 245 k-points, 1,960-point k-mesh for the density of states): 23 s on 16 vCPUs (AMD EPYC).", "Together these used 17 vCPU-minutes."]}}